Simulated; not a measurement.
{"material": "amorphous SiO₂/largely crystalline HfO₂ with an oxide layer of 50% Ge and 50% V, at 3.6×10¹⁴ cations/cm²", "family": "thinner and thicker dipole layers between amorphous silica and largely crystalline hafnia", "design": {"dopant": "V", "codopant": "Ge", "share": 50, "cations": 4}, "added_cations_1e14_per_cm2": {"Ge": 1.81, "V": 1.81}, "method": "Learned potentials made this structure. NEP89 quenched the two films, and PET-MAD relaxed them, and then, with every mass set to 25 u, melted the middle of the stack at 5000 K, held it at 3200 K for 4.5 ps, cooled it to 1400 K in 9 ps and then to 100 K, and relaxed it. r²SCAN at 500 eV (PAW, Γ point, dipole correction) then relaxed it for up to 12 steps, towards 0.12 eV/Å. Atoms tagged 0 stayed where the potentials put them, and those tagged 2 moved as one body. The undoped stacks' and crystalline oxides' values were calculated beforehand in the DFT code, with the same PAW files. A threshold shift is the vacuum step of a blank, which is the same stack with a layer of HfO₂, less this stack's. The blank's layer has as many cations as this one. What HSE06 adds to the blank is taken from a blank with eight. No cell was tested for whether bonds still join the silica to the hafnia.", "check_against_measurements": "At this dose the method failed its check. With La, Al and Y, mean shifts from the blank were 0.165 V off, where predicting no shift gives 0.166, though the three came out in the measured order. From the stack with no layer, which wasn't the check's zero, they were 0.05 V off. The measured values were interpolated or scaled from other doses, and the other elements and quantities are unchecked at this one. No measured shift was compared for Ge. No measured shift was compared for V.", "limits": "There is no silicon channel, gate metal or fixed charge, and the layer was put at the interface by hand. The potentials have no explicit long-range electrostatics. PET-MAD's energies favour large dipoles more than r²SCAN's do, so it probably exaggerates differences between layers. The slab's free faces can set its gap. The melt's height is fixed by an assumed volume for each oxide, which the added thickness mostly repeats.", "note": "This is one small glass. Its step scatters from glass to glass by 0.6 to 1.2 V, depending on the layer, so only the mean of many is a prediction. A state's shares are as the DFT code divides it among the atoms, and another division would give other shares.", "zero_of_the_shifts": "The blank only adds HfO₂ to HfO₂, which should shift nothing, yet its vacuum step lies 0.21 ± 0.05 V from that of the stack with no layer, for an unknown cause. So the zero of these shifts is unsure by about that much, and those from the blank were mostly more negative than the measured ones. This layer's mean shift is negative from the blank and positive from the stack with no layer, so the calculation doesn't show which way it moves a threshold.", "threshold_shift_of_all_cells_V": {"mean": -0.14, "standard_error": 0.072, "cells": 121, "mean_from_the_stack_with_no_layer": 0.063}, "left_out_of_the_mean_because": "the gap was under 0.2 eV", "r2SCAN": {"vacuum_step_hafnia_less_silica_eV": -1.195, "slab_gap_eV": 0.046, "highest_filled_state_shares": {"Si": 0.0, "O": 0.96, "Hf": 0.04, "V": 0.0, "Ge": 0.0}, "lowest_empty_state_shares": {"Si": 0.0, "O": 0.96, "Hf": 0.03, "V": 0.0, "Ge": 0.0}, "threshold_shift_V": -0.461, "largest_force_left_eV_per_angstrom": 0.105, "dopants": {"Ge": {"effective_coordination_number": 2.98, "oxygen_bond_angstrom": 1.796, "share_of_its_oxygens_on_Si": 0.5, "share_of_its_oxygens_on_Hf": 0.5}, "V": {"effective_coordination_number": 3.59, "oxygen_bond_angstrom": 1.706, "share_of_its_oxygens_on_Si": 0.11, "share_of_its_oxygens_on_Hf": 0.89}}, "Si_O_Si_bridges": 43, "oxygens_on_one_Si": 11, "O_O_bonds": 0}, "structure_from_the_learned_potentials": {"cell_angstrom": [10.5, 10.5, 28.0], "elements": "Si O O Si O O Si O O O O O O O O O O O Si Si O Si O O O O Si Si O O Si O O Si Si O Si O Si Si O O O O Si Si O O O O O O O Si Si O O O Si Si Si O O Si O O O Si O O O Si O O O O Hf O O O O Hf O O O O Hf O O O O O O Hf O Hf O O Hf O O O O Hf Hf Hf Hf Hf O Hf Hf Hf Hf O Hf Hf Hf O Hf O O O O Hf O Hf O O O O O O O O O O Hf O O Hf O Hf O O O O O O V O Ge Ge O O O O V", "tags": "0010011010001101100100001001101110110010011110000110110111001001011101011112112111121122221212222122122211212111212211221112211122121222112221121111111111111", "positions_angstrom": [[9.808, 4.388, 6.025], [6.827, 3.411, 7.819], [10.09, 7.609, 11.794], [0.954, 9.727, 6.473], [6.502, 7.398, 5.477], [5.864, 0.954, 12.529], [3.0, 4.484, 9.204], [2.878, 5.903, 8.381], [8.721, 7.695, 9.738], [0.759, 0.532, 5.487], [5.803, 4.938, 6.029], [9.678, 7.114, 7.48], [6.685, 3.486, 12.389], [8.234, 1.699, 15.134], [9.866, 4.404, 7.64], [3.3, 8.536, 9.092], [0.46, 1.25, 11.382], [4.779, 7.23, 7.314], [6.358, 0.833, 6.461], [10.133, 9.478, 17.702], [8.28, 4.0, 5.631], [10.03, 7.358, 5.917], [0.396, 3.266, 5.532], [7.738, 0.859, 7.359], [6.556, 4.711, 10.114], [0.888, 8.255, 5.791], [6.811, 3.658, 6.222], [10.29, 7.446, 10.208], [2.235, 7.447, 14.55], [4.859, 0.7, 7.177], [0.024, 4.348, 9.141], [2.936, 6.422, 12.38], [10.023, 10.454, 19.03], [3.263, 0.778, 7.611], [5.896, 3.517, 9.176], [3.487, 4.636, 10.732], [3.914, 7.117, 8.657], [10.159, 9.804, 7.495], [6.716, 2.037, 11.673], [6.037, 6.415, 6.672], [4.265, 3.652, 8.638], [0.443, 2.46, 14.226], [6.091, 2.197, 10.135], [1.557, 3.799, 9.043], [4.142, 5.947, 11.415], [0.844, 1.93, 6.337], [7.196, 6.24, 7.83], [6.655, 10.052, 5.48], [10.175, 5.834, 5.351], [2.33, 9.752, 11.465], [0.089, 5.862, 9.807], [2.39, 1.992, 6.9], [0.852, 8.59, 9.696], [2.264, 9.519, 9.842], [7.415, 8.677, 5.874], [0.298, 10.293, 13.819], [9.728, 3.256, 10.068], [2.796, 0.51, 9.214], [9.21, 0.554, 8.006], [8.287, 7.394, 8.249], [9.588, 1.74, 10.707], [6.299, 2.237, 5.616], [8.869, 8.301, 5.229], [1.944, 6.128, 13.677], [10.222, 1.77, 7.537], [8.299, 1.662, 11.677], [9.16, 9.646, 16.299], [6.836, 4.96, 11.742], [7.6, 8.695, 7.516], [9.162, 0.621, 9.59], [2.43, 9.941, 7.141], [9.487, 6.558, 12.888], [4.63, 9.601, 14.16], [8.992, 8.322, 18.402], [6.513, 3.97, 15.151], [6.204, 9.065, 22.759], [3.847, 7.799, 15.69], [10.028, 2.89, 19.204], [2.706, 9.068, 22.761], [6.062, 9.645, 19.115], [3.578, 9.832, 16.551], [9.08, 7.462, 16.164], [6.303, 6.015, 18.857], [4.451, 6.663, 20.757], [0.377, 5.786, 13.301], [5.267, 6.56, 15.218], [4.449, 2.665, 22.333], [9.703, 6.626, 22.718], [0.953, 9.387, 20.948], [2.703, 3.813, 22.771], [10.34, 2.383, 16.778], [6.2, 1.372, 22.704], [5.643, 1.411, 16.027], [2.703, 0.002, 21.228], [0.945, 1.417, 20.748], [6.205, 0.003, 21.231], [4.449, 1.412, 20.747], [0.841, 4.998, 17.105], [9.704, 0.007, 21.234], [9.704, 9.07, 22.766], [7.209, 7.565, 16.777], [4.454, 9.385, 20.942], [7.953, 1.416, 20.752], [4.455, 7.919, 22.338], [9.59, 4.039, 17.712], [6.422, 5.547, 16.492], [0.95, 2.665, 22.338], [4.014, 9.487, 18.565], [6.198, 3.814, 22.761], [2.764, 4.222, 16.721], [7.143, 7.952, 18.799], [10.099, 0.872, 15.44], [7.956, 7.919, 22.338], [4.701, 4.704, 17.309], [6.201, 5.253, 21.237], [2.702, 5.254, 21.243], [1.112, 6.53, 18.519], [2.614, 0.235, 19.152], [0.954, 7.921, 22.343], [9.701, 1.374, 22.708], [2.007, 3.388, 12.334], [2.839, 7.939, 19.037], [0.776, 0.083, 16.984], [9.703, 5.256, 21.244], [7.956, 6.665, 20.756], [0.914, 1.574, 18.555], [8.568, 5.515, 16.492], [0.444, 8.008, 17.209], [7.954, 4.139, 20.951], [7.957, 9.388, 20.945], [3.214, 2.65, 15.36], [2.703, 6.626, 22.714], [4.956, 7.89, 17.578], [2.699, 1.372, 22.699], [0.952, 4.14, 20.956], [6.206, 6.623, 22.708], [3.982, 0.756, 15.222], [9.882, 5.594, 19.093], [4.448, 4.136, 20.946], [7.951, 2.667, 22.338], [9.7, 3.816, 22.77], [4.226, 6.312, 18.618], [2.607, 5.234, 19.155], [0.949, 6.668, 20.76], [8.933, 7.304, 14.197], [2.384, 2.745, 17.904], [7.562, 3.212, 17.385], [5.528, 5.794, 12.248], [1.99, 2.981, 13.866], [2.908, 6.458, 16.928], [1.365, 0.289, 12.56], [5.466, 9.649, 12.562], [4.638, 6.801, 10.099], [2.345, 4.783, 14.563], [8.257, 5.663, 12.18], [2.653, 1.111, 13.513], [6.991, 2.542, 15.934]]}, "structure_after_r2SCAN": {"cell_angstrom": [10.5, 10.5, 28.0], "elements": "Si O O Si O O Si O O O O O O O O O O O Si Si O Si O O O O Si Si O O Si O O Si Si O Si O Si Si O O O O Si Si O O O O O O O Si Si O O O Si Si Si O O Si O O O Si O O O Si O O O O Hf O O O O Hf O O O O Hf O O O O O O Hf O Hf O O Hf O O O O Hf Hf Hf Hf Hf O Hf Hf Hf Hf O Hf Hf Hf O Hf O O O O Hf O Hf O O O O O O O O O O Hf O O Hf O Hf O O O O O O V O Ge Ge O O O O V", "tags": "0010011010001101100100001001101110110010011110000110110111001001011101011112112111121122221212222122122211212111212211221112211122121222112221121111111111111", "positions_angstrom": [[9.808, 4.388, 6.025], [6.827, 3.411, 7.819], [10.109, 7.682, 11.731], [0.954, 9.727, 6.473], [6.502, 7.398, 5.477], [5.79, 1.008, 12.522], [2.999, 4.483, 9.205], [2.878, 5.903, 8.381], [8.725, 7.72, 9.728], [0.759, 0.532, 5.487], [5.803, 4.938, 6.029], [9.678, 7.114, 7.48], [6.655, 3.516, 12.359], [8.118, 1.959, 14.867], [9.866, 4.404, 7.64], [3.31, 8.541, 9.097], [0.435, 1.332, 11.319], [4.779, 7.23, 7.314], [6.358, 0.833, 6.461], [9.881, 9.72, 17.516], [8.28, 4.0, 5.631], [10.03, 7.358, 5.917], [0.396, 3.266, 5.532], [7.738, 0.859, 7.359], [6.525, 4.726, 10.089], [0.888, 8.255, 5.791], [6.811, 3.658, 6.222], [10.306, 7.48, 10.149], [2.068, 7.641, 14.351], [4.859, 0.7, 7.177], [0.02, 4.369, 9.134], [2.881, 6.524, 12.262], [9.742, 10.741, 18.81], [3.263, 0.778, 7.611], [5.886, 3.521, 9.158], [3.507, 4.652, 10.729], [3.914, 7.117, 8.657], [10.159, 9.804, 7.495], [6.687, 2.063, 11.652], [6.037, 6.415, 6.672], [4.265, 3.652, 8.638], [0.362, 2.646, 14.191], [6.081, 2.2, 10.118], [1.551, 3.807, 9.059], [4.132, 5.986, 11.383], [0.844, 1.93, 6.337], [7.196, 6.24, 7.83], [6.655, 10.052, 5.48], [10.175, 5.834, 5.351], [2.307, 9.787, 11.444], [0.098, 5.889, 9.789], [2.39, 1.992, 6.9], [0.859, 8.629, 9.644], [2.268, 9.535, 9.811], [7.415, 8.677, 5.874], [0.258, 10.431, 13.743], [9.677, 3.301, 10.051], [2.813, 0.523, 9.213], [9.21, 0.554, 8.006], [8.287, 7.394, 8.249], [9.536, 1.787, 10.67], [6.299, 2.237, 5.616], [8.869, 8.301, 5.229], [1.85, 6.279, 13.527], [10.222, 1.77, 7.537], [8.267, 1.681, 11.67], [8.926, 9.876, 16.103], [6.796, 4.987, 11.701], [7.6, 8.695, 7.516], [9.134, 0.633, 9.589], [2.43, 9.941, 7.141], [9.421, 6.639, 12.77], [4.448, 9.694, 14.023], [8.801, 8.566, 18.256], [6.342, 4.2, 14.97], [5.957, 9.328, 22.528], [3.668, 8.081, 15.463], [9.831, 3.127, 18.951], [2.459, 9.331, 22.53], [5.842, 9.902, 18.9], [3.395, 10.115, 16.361], [8.897, 7.704, 15.942], [6.084, 6.268, 18.656], [4.203, 6.925, 20.525], [0.285, 5.863, 13.238], [5.052, 6.805, 15.018], [4.202, 2.928, 22.101], [9.455, 6.889, 22.486], [0.705, 9.65, 20.716], [2.455, 4.076, 22.539], [10.139, 2.606, 16.634], [5.953, 1.635, 22.472], [5.574, 1.594, 15.837], [2.456, 0.265, 20.996], [0.698, 1.68, 20.516], [5.957, 0.266, 20.999], [4.201, 1.675, 20.516], [0.642, 5.282, 16.836], [9.456, 0.27, 21.002], [9.457, 9.333, 22.534], [7.03, 7.788, 16.582], [4.206, 9.648, 20.71], [7.706, 1.679, 20.52], [4.207, 8.182, 22.106], [9.403, 4.366, 17.416], [6.201, 5.794, 16.259], [0.703, 2.928, 22.106], [3.812, 9.73, 18.362], [5.95, 4.076, 22.529], [2.59, 4.503, 16.52], [6.917, 8.204, 18.584], [9.922, 1.058, 15.226], [7.708, 8.182, 22.107], [4.508, 4.966, 17.099], [5.954, 5.516, 21.005], [2.454, 5.517, 21.012], [0.934, 6.816, 18.295], [2.391, 0.485, 18.922], [0.706, 8.184, 22.111], [9.453, 1.637, 22.477], [1.823, 3.565, 12.216], [2.603, 8.192, 18.811], [0.556, 0.296, 16.806], [9.455, 5.519, 21.013], [7.709, 6.928, 20.524], [0.78, 1.77, 18.348], [8.365, 5.747, 16.256], [0.211, 8.255, 16.986], [7.706, 4.402, 20.719], [7.709, 9.65, 20.714], [3.104, 2.822, 15.266], [2.456, 6.889, 22.482], [4.764, 8.146, 17.39], [2.451, 1.634, 22.467], [0.704, 4.403, 20.724], [5.958, 6.886, 22.477], [3.91, 0.966, 15.02], [9.672, 5.805, 18.856], [4.201, 4.399, 20.714], [7.704, 2.93, 22.106], [9.453, 4.079, 22.538], [4.023, 6.561, 18.405], [2.38, 5.481, 18.92], [0.701, 6.93, 20.528], [8.817, 7.47, 14.01], [2.157, 3.03, 17.74], [7.447, 3.385, 17.172], [5.5, 5.82, 12.241], [1.905, 3.145, 13.738], [2.706, 6.711, 16.733], [1.336, 0.369, 12.462], [5.329, 9.725, 12.43], [4.665, 6.812, 10.076], [2.297, 4.946, 14.415], [8.219, 5.712, 12.094], [2.585, 1.309, 13.353], [6.872, 2.761, 15.712]]}, "run_times": ["melt and quench of 2 cells with the learned potential PET-MAD, 64 runs (157 atoms): 1,964 to 4,456 s each on 4 vCPUs (AMD EPYC, Intel Xeon).", "r²SCAN relaxation, 128 runs (157 atoms): 90 to 927 s each on 16 vCPUs (AMD EPYC, Intel Xeon).", "HSE06 single point, 4 runs (157 atoms): 409 to 701 s each on 16 vCPUs (AMD EPYC)."]}